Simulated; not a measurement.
{"title": "GaCl₃(g) → GaCl₂* + Cl*, at two bonded surface atoms (bare Ga and bare Sb) on GaSb(110)", "sort": "dissociative adsorption", "process": "epitaxy on GaSb from the vapour, or its doping, pretreatment or contamination", "equation": "GaCl₃(g) → GaCl₂* + Cl*", "surface": "GaSb(110): unreconstructed, and the face of cleavage rather than the usual one of growth. It is clean. The site is two bonded surface atoms (Ga and Sb), which are bare. In the equation, * marks a group on the surface.", "molecules": ["gallium trichloride"], "series": [{"series": "dissociative adsorption, as the reaction changes (crystal: GaSb; face: (110); cover of the other sites: none; at two bonded surface atoms (bare Ga and bare Sb))", "what_changes": "the reaction", "here": "GaCl₃(g) → GaCl₂* + Cl*"}, {"series": "dissociative adsorption, as the crystal changes (reaction: GaCl₃(g) → GaCl₂* + Cl*; face: (110); cover of the other sites: none; site: two bonded surface atoms)", "what_changes": "the crystal", "here": "GaSb, at two bonded surface atoms (bare Ga and bare Sb)"}], "method": {"slab": "The slab has 5 atomic layers, and was built at the bulk's r²SCAN+rVV10 lattice constants. Its lowest layer is held, as is the underside's ending of H. The top's reconstruction and cover were chosen, and weren't tested against others. For this record DFT relaxed all but the 24 held atoms of the slab's 72 (Ga₃₀Sb₃₀H₁₂), in a periodic cell of 12.95 by 12.21 Å at 90° (1.58 nm²) that is 27.5 Å high.", "dft": "Plane-wave PAW DFT in our DFT code, with a cutoff of 510 eV (around which the plane waves fade out), a 2×2 mesh of k-points shifted from Γ by 0.5 and 0.5 of a step, Gaussian smearing of 0.02 eV and a dipole correction. Each gas is one molecule in a box, at the same cutoff. Structures were converged on r²SCAN+rVV10's own forces, to 0.03 eV/Å unless a doubt says otherwise, by our optimiser, in which a learned potential only chooses the next point. Each energy is then a single point with a search for lower electronic states, magnetic ones included. The values in HSE06-D3(BJ), rev-vdW-DF2, RPBE and ωB97M-V are such single points on r²SCAN+rVV10's structures, and not those methods' own minima or saddles. RPBE has no dispersion term, so can put a state that dispersion binds, as it does a large adsorbed molecule, far too high.", "search": "Paths were searched with the potential PET-MAD (PET-MAD-S 1.6, learned from r²SCAN without spin), with D3(BJ) added. From 2 choices of reacting atoms it relaxed 99 poses with the bonds half made, tried to climb from 16 of them to saddles, and drove the bonds from 26 other starts, and found 16 paths, repeats included. The choices were of these sorts: GaCl₂ goes to the Ga atom and Cl to the Sb atom; GaCl₂ goes to the Sb atom and Cl to the Ga atom. 2 of the lowest paths were then tried in DFT. The record gives one that runs downhill from the gas if there is one, and otherwise the lowest, preferring those without side reactions. Each saddle has a negative curvature in DFT, and was followed down on both sides. A lower path, or another reaction altogether, may exist. Any barrier between the gas and the path's start wasn't searched for in DFT.", "zero_point_terms": "They are harmonic, from the vibrations of 10 atoms at and around the reacting bonds, with all the others held. Each is for r²SCAN+rVV10's own states, and needn't suit a method whose value is between others.", "warnings": "The optimiser's points go through the program's interface for dynamics, which can warn of a trajectory's energy whenever the search jumps to an unrelated structure. A real change of electronic state at a given structure shows against its single point, and is then listed as a doubt."}, "known_errors": ["This sort of step missed our check against measurements. Against 3 measured activation energies of hydrides' and HCl's sticking on Si(001) and Ge(001), with zero-point terms added and the lowest of our mechanisms for each, r²SCAN+rVV10 was off by 0.33 eV on average (98% of their mean size), and too low in each. On the same structures the error was 0.26 eV (77%) in HSE06-D3(BJ), 0.21 eV (62%) in rev-vdW-DF2, 0.19 eV (57%) in RPBE. An apparent activation energy of sticking is only a rough measure of the saddle's energy from the gas.", "In 94 random steps of this kind, a second search with two to four times the tries found a path more than 0.1 eV lower, or one with no barrier, in 6, where barriers averaged 1.0 eV. Six slower ones hadn't ended, and neither search can find a mechanism that wasn't among its routes.", "On our structures, mostly of non-metals, VASP's single points repeated 133 of r²SCAN+rVV10's barriers to 0.008 eV on average (1% of their mean size), and 159 reaction energies to 0.012 eV (1%). A finer k-mesh moved such values by under 0.01 eV on average (under 1%), and by 0.17 eV at most.", "Energies are electronic ones, extrapolated to no smearing, with no zero-point, thermal or entropy terms and no spin–orbit coupling. They hold for this slab and coverage, and the slab's size wasn't varied for this case."], "reacting_bonds": {"site_and_mechanism": "GaCl₂ goes to the Sb atom and Cl to the Ga atom", "bonds_to_form": ["Ga73–Sb4", "Cl74–Ga8"], "bonds_to_break": ["Ga73–Cl74"]}, "outcome": "One saddle was found on the path.", "values": [{"quantity": "barrier", "definition": "The energy of the saddle less that of the path's start.", "eV": {"r²SCAN+rVV10": 0.87, "HSE06-D3(BJ)": 0.84, "rev-vdW-DF2": 0.78, "RPBE": 0.63, "ωB97M-V": 0.8}, "agreement": "The slab's 4 methods with dispersion span 0.09 eV, or 10% of r²SCAN+rVV10's value.", "zero_point_term_to_add_eV": {"r²SCAN+rVV10": -0.01}}, {"quantity": "saddle's energy from the gas", "definition": "The energy of the saddle less that of the reactants apart. It's negative where the saddle lies below the gas's level.", "eV": {"r²SCAN+rVV10": -1.22, "HSE06-D3(BJ)": -1.49, "rev-vdW-DF2": -1.1, "RPBE": -0.31, "ωB97M-V": -1.3}, "agreement": "The slab's 4 methods with dispersion agree on the sign, and span 0.39 eV, or 32% of r²SCAN+rVV10's value. RPBE, without dispersion, has the same sign as r²SCAN+rVV10.", "zero_point_term_to_add_eV": {"r²SCAN+rVV10": 0.01}}, {"quantity": "reverse barrier", "definition": "The energy of the saddle less that of the path's end.", "eV": {"r²SCAN+rVV10": 0.47, "HSE06-D3(BJ)": 0.51, "rev-vdW-DF2": 0.47, "RPBE": 0.21, "ωB97M-V": 0.48}, "agreement": "The slab's 4 methods with dispersion span 0.04 eV, or 9% of r²SCAN+rVV10's value.", "zero_point_term_to_add_eV": {"r²SCAN+rVV10": 0.0}}, {"quantity": "adsorption energy", "definition": "The energy of the path's start less that of the reactants apart. It's negative where the gas binds, before it reacts. Only places near the reacting sites were searched.", "eV": {"r²SCAN+rVV10": -2.09, "HSE06-D3(BJ)": -2.33, "rev-vdW-DF2": -1.89, "RPBE": -0.94, "ωB97M-V": -2.1}, "agreement": "The slab's 4 methods with dispersion agree on the sign, and span 0.44 eV, or 21% of r²SCAN+rVV10's value. RPBE, without dispersion, has the same sign as r²SCAN+rVV10.", "zero_point_term_to_add_eV": {"r²SCAN+rVV10": 0.02}}, {"quantity": "reaction energy", "definition": "The energy of the path's end less that of the reactants apart. It's negative where the step releases energy. The product is the minimum in which this path ends, and may not be the lowest.", "eV": {"r²SCAN+rVV10": -1.69, "HSE06-D3(BJ)": -2.0, "rev-vdW-DF2": -1.58, "RPBE": -0.51, "ωB97M-V": -1.78}, "agreement": "The slab's 4 methods with dispersion agree on the sign, and span 0.42 eV, or 25% of r²SCAN+rVV10's value. RPBE, without dispersion, has the same sign as r²SCAN+rVV10.", "zero_point_term_to_add_eV": {"r²SCAN+rVV10": 0.01}}], "rate_constants": {"about": "log₁₀ of rates in s⁻¹ over one saddle at one site, by harmonic transition-state theory. Each takes its method's energies, and r²SCAN+rVV10's quantum vibrations of the atoms that the zero-point terms cover, with those under 50 cm⁻¹ raised to that. The spread is that of the methods with dispersion. It isn't the whole error, since tunnelling, other paths, anharmonic motion and the other atoms' entropy are left out. None is given where a barrier is too low for the theory, or from a molecule that the method binds by under 3kT. They haven't been checked against measurements, and aren't rates of growth or etching.", "tables": [{"of": "From the path's start over the saddle. The molecule can desorb instead, so this doesn't rank gases by how readily they react.", "rates": [{"celsius": 400, "log10_per_second": {"r²SCAN+rVV10": 6.4, "HSE06-D3(BJ)": 6.6, "rev-vdW-DF2": 7.0, "RPBE": 8.1, "ωB97M-V": 6.8}, "spread_in_decades": 0.6}, {"celsius": 550, "log10_per_second": {"r²SCAN+rVV10": 7.6, "HSE06-D3(BJ)": 7.7, "rev-vdW-DF2": 8.1, "RPBE": 9.0, "ωB97M-V": 7.9}, "spread_in_decades": 0.5}, {"celsius": 700, "log10_per_second": {"r²SCAN+rVV10": 8.4, "HSE06-D3(BJ)": 8.5, "rev-vdW-DF2": 8.8, "RPBE": 9.6, "ωB97M-V": 8.7}, "spread_in_decades": 0.4}]}, {"of": "Backwards from the path's end over the saddle.", "rates": [{"celsius": 400, "log10_per_second": {"r²SCAN+rVV10": 8.7, "HSE06-D3(BJ)": 8.4, "rev-vdW-DF2": 8.6, "RPBE": 10.6, "ωB97M-V": 8.6}, "spread_in_decades": 0.3}, {"celsius": 550, "log10_per_second": {"r²SCAN+rVV10": 9.3, "HSE06-D3(BJ)": 9.1, "rev-vdW-DF2": 9.3, "RPBE": 10.9, "ωB97M-V": 9.2}, "spread_in_decades": 0.2}, {"celsius": 700, "log10_per_second": {"r²SCAN+rVV10": 9.7, "HSE06-D3(BJ)": 9.5, "rev-vdW-DF2": 9.7, "RPBE": 11.1, "ωB97M-V": 9.7}, "spread_in_decades": 0.2}]}]}, "states": {"about": "All of these are r²SCAN+rVV10's, unless a key names another method. An atom's number is its place in the cell, and a bonded neighbour is any atom within about 1.3 times the sum of the covalent radii, which at a saddle can be a mere contact. Energies count from the surface before the step, with any arriving gas far away. An imaginary wavenumber is from DFT's curvature along a direction that the optimiser's model gave, so its size is a lower limit. A slab's gap and edges are those of the whole thin slab at its k-points, surface states and underside included, so they aren't the material's own. Those points omit Γ, so they can overstate even the slab's gap, and serve only to compare states. Where a molecule has no bound empty level, its LUMO is a state of its box. The dipole is the whole cell's, and is positive where its positive end is on top.", "in_order": [{"state": "the surface before the step", "is": "a minimum", "bonded_neighbours_Å": {"Sb4": "Ga7 2.63, Ga8 2.63, Ga16 2.67", "Ga8": "Sb20 2.61, Sb5 2.63, Sb4 2.63"}, "bader_charges_e": {"Sb4": -0.29, "Ga8": 0.33}, "gap_eV": {"r²SCAN+rVV10": 1.35, "HSE06-D3(BJ)": 1.69}, "band_edges_from_the_vacuum_eV": {"r²SCAN+rVV10": {"highest_filled": -5.06, "lowest_empty": -3.72}, "HSE06-D3(BJ)": {"highest_filled": -5.2, "lowest_empty": -3.51}}, "dipole_e_Å": 0.03}, {"state": "the arriving gas", "is": "a molecule of GaCl₃", "lengths_Å": {"Ga73–Cl74": 2.1}, "bonded_neighbours_Å": {"Ga73": "Cl74 2.10, Cl75 2.10, Cl76 2.10", "Cl74": "Ga73 2.10"}, "bader_charges_e": {"Ga73": 1.61, "Cl74": -0.54}, "homo_lumo_gap_eV": {"r²SCAN+rVV10": 5.66, "HSE06-D3(BJ)": 6.6}}, {"state": "the path's start", "is": "a minimum", "energy_eV": -2.09, "lengths_Å": {"Ga73–Sb4": 2.62, "Cl74–Ga8": 5.34, "Ga73–Cl74": 2.15}, "bonded_neighbours_Å": {"Sb4": "Ga73 2.62, Ga8 2.66, Ga7 2.66, Ga16 2.68", "Ga8": "Sb5 2.59, Sb20 2.60, Sb4 2.66", "Ga73": "Cl74 2.15, Cl75 2.29, Cl76 2.29, Sb4 2.62", "Cl74": "Ga73 2.15"}, "bader_charges_e": {"Sb4": -0.39, "Ga8": 0.36, "Ga73": 1.28, "Cl74": -0.59, "sum over the atoms from the gas": -0.55}, "gap_eV": {"r²SCAN+rVV10": 1.37, "HSE06-D3(BJ)": 1.73}, "dipole_e_Å": -0.43, "other_bonds_since_the_reactants": "Ga1–Cl75 and Ga2–Cl76 formed"}, {"state": "the saddle", "is": "a saddle", "energy_eV": -1.22, "lengths_Å": {"Ga73–Sb4": 2.56, "Cl74–Ga8": 2.28, "Ga73–Cl74": 3.03}, "angles_deg": {"Cl74–Ga73–Sb4": 77, "Ga73–Cl74–Ga8": 84}, "imaginary_wavenumber_per_cm": 67, "bonded_neighbours_Å": {"Sb4": "Ga73 2.56, Ga16 2.62, Ga7 2.64, Ga8 2.69", "Ga8": "Cl74 2.28, Sb5 2.63, Sb20 2.65, Sb4 2.69", "Ga73": "Cl75 2.12, Cl76 2.21, Sb4 2.56", "Cl74": "Ga8 2.28"}, "bader_charges_e": {"Sb4": -0.34, "Ga8": 0.64, "Ga73": 1.15, "Cl74": -0.64, "sum over the atoms from the gas": -0.66}, "gap_eV": {"r²SCAN+rVV10": 1.4, "HSE06-D3(BJ)": 1.75}, "dipole_e_Å": -0.47}, {"state": "the path's end", "is": "a minimum", "energy_eV": -1.69, "lengths_Å": {"Ga73–Sb4": 2.55, "Cl74–Ga8": 2.2, "Ga73–Cl74": 5.29}, "bonded_neighbours_Å": {"Sb4": "Ga73 2.55, Ga7 2.66, Ga16 2.71, Ga8 2.79", "Ga8": "Cl74 2.20, Sb5 2.62, Sb20 2.64, Sb4 2.79", "Ga73": "Cl75 2.20, Cl76 2.20, Sb4 2.55", "Cl74": "Ga8 2.20"}, "bader_charges_e": {"Sb4": -0.28, "Ga8": 0.7, "Ga73": 1.01, "Cl74": -0.64, "sum over the atoms from the gas": -0.82}, "gap_eV": {"r²SCAN+rVV10": 1.37, "HSE06-D3(BJ)": 1.73}, "dipole_e_Å": -0.14, "other_bonds_since_the_reactants": "Ga1–Cl75 and Ga2–Cl76 formed"}]}, "structures": {"about": "Positions in Å of the reacting groups and the atoms that hold them, with the vacuum along +z. The slab is periodic in its plane, so two bonded atoms may be printed a cell apart. The minima and saddles are r²SCAN+rVV10's.", "the path's start": "Ga1 0.07 -0.36 15.79; Ga2 4.24 -0.36 15.78; Sb4 2.16 4.46 15.90; Sb5 6.53 4.22 16.33; Ga7 -0.21 5.64 15.53; Ga8 4.52 5.64 15.53; Ga16 2.16 2.90 13.72; Sb20 4.33 7.59 13.83; Ga73 2.16 2.65 17.79; Cl74 2.17 3.43 19.79; Cl75 0.33 1.28 17.70; Cl76 4.00 1.28 17.69", "the saddle": "Ga1 -0.02 -0.57 15.56; Ga2 4.28 -0.41 15.68; Sb4 2.15 4.57 15.65; Sb5 6.54 4.19 16.28; Ga7 -0.23 5.69 15.50; Ga8 4.51 5.82 15.92; Ga16 2.15 2.81 13.70; Sb20 4.36 7.59 13.95; Ga73 2.63 3.52 17.94; Cl74 3.99 6.22 18.10; Cl75 1.66 3.72 19.82; Cl76 3.98 1.79 17.89", "the path's end": "Ga1 0.04 -0.44 15.67; Ga2 4.27 -0.44 15.69; Sb4 2.21 4.64 15.83; Sb5 6.52 4.21 16.33; Ga7 -0.25 5.62 15.51; Ga8 4.64 6.00 15.98; Ga16 2.17 2.92 13.73; Sb20 4.34 7.54 13.86; Ga73 2.09 2.49 17.20; Cl74 4.34 7.24 17.77; Cl75 0.32 1.35 17.80; Cl76 3.88 1.36 17.79"}, "run_times": ["relaxations with the learned potential PET-MAD and D3(BJ) (72 atoms): 19 s on 8 vCPUs (AMD EPYC).", "search for the step's paths with the learned potential PET-MAD and D3(BJ) (76 atoms): 2,226 s on 16 vCPUs (AMD EPYC).", "r²SCAN+rVV10 relaxation in our DFT code, with the learned potential PET-MAD choosing the steps, 2 runs (72 to 76 atoms): 57 to 143 s each on 16 vCPUs (AMD EPYC, Intel Xeon).", "r²SCAN+rVV10 single point in our DFT code, with a search for lower electronic states, 5 runs (72 to 76 atoms): 123 to 298 s each on 16 vCPUs (AMD EPYC, Intel Xeon).", "r²SCAN+rVV10 relaxation of a molecule in our DFT code, with the learned potential PET-MAD choosing the steps (4 atoms): 15 s on 8 vCPUs (AMD EPYC).", "r²SCAN+rVV10 single point of a molecule in our DFT code, with a search for lower electronic states (4 atoms): 17 s on 8 vCPUs (AMD EPYC).", "r²SCAN+rVV10 search for saddles and their ends in our DFT code, with the learned potential PET-MAD choosing the steps (76 atoms): 3,369 s on 16 vCPUs (Intel Xeon).", "rev-vdW-DF2 single point of a molecule in our DFT code, with a search for lower electronic states (4 atoms): 13 s on 8 vCPUs (AMD EPYC).", "RPBE single point of a molecule in our DFT code, with a search for lower electronic states (4 atoms): 8 s on 8 vCPUs (AMD EPYC).", "HSE06-D3(BJ) single point of a molecule in our DFT code, with a search for lower electronic states (4 atoms): 15 s on 8 vCPUs (AMD EPYC).", "ωB97M-V single point of a molecule in our DFT code, with a search for lower electronic states (4 atoms): 29 s on 8 vCPUs (AMD EPYC).", "rev-vdW-DF2 single point in our DFT code, with a search for lower electronic states (72 atoms): 122 s on 16 vCPUs (Intel Xeon).", "RPBE single point in our DFT code, with a search for lower electronic states (72 atoms): 173 s on 16 vCPUs (AMD EPYC 9755).", "HSE06-D3(BJ) single point in our DFT code, with a search for lower electronic states (72 atoms): 30 s on one H100.", "ωB97M-V single point in our DFT code, with a search for lower electronic states (72 atoms): 83 s on one H100.", "rev-vdW-DF2 single points on 3 structures in our DFT code, with a search for lower electronic states (76 atoms): 315 s on 16 vCPUs (AMD EPYC).", "RPBE single points on 3 structures in our DFT code, with a search for lower electronic states (76 atoms): 272 s on 16 vCPUs (AMD EPYC).", "HSE06-D3(BJ) single points on 3 structures in our DFT code, with a search for lower electronic states (76 atoms): 79 s on one H100.", "ωB97M-V single points on 3 structures in our DFT code, with a search for lower electronic states (76 atoms): 236 s on one H100.", "r²SCAN+rVV10 force constants by finite differences in our DFT code, 4 runs (72 to 76 atoms): 545 to 2,495 s each on 16 vCPUs (AMD EPYC, AMD EPYC 9755, Intel Xeon).", "r²SCAN+rVV10 force constants by finite differences in our DFT code (4 atoms): 50 s on 8 vCPUs (AMD EPYC)."]}